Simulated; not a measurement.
{"formula": "AgSn2Te4", "space_group": "R-3m", "property": "optical response and colour of a metal", "method": {"name": "r²SCAN+rVV10", "program": "dft", "known_error": "In our tests on 21 metals, its reflectance near 633 nm missed the measured one by 4 percentage points in the median, but by 19 to 28 in copper, TiN and AuAl₂, and in an earlier test by 38 in VN."}, "notes": ["The spectrum is that of independent particles, without local fields or spin–orbit coupling. The free electrons' damping isn't calculated, but taken as 0.1 eV. The transitions between bands are smeared by 0.1 eV, and their lifetimes, which would smooth peaks and dips, are left out.", "A reflectance is a flat surface's at normal incidence, and the colour is that of its mirror reflection in daylight. They and ε are means over polarisations. The film is free-standing and has that mean ε, and the sunlight is AM1.5G. The sphere is far smaller than the wavelength, and a value for a range is a mean over photon energy. The dip is the lowest clear local minimum from 390 to 750 nm, and its place is only rough.", "Local fields would change ε most for light polarised perpendicular to its layers.", "The lowest plasmon is taken as the first energy at which ε₁ rises through zero with an ε₂ under 2, or under 5 if that zero is sharp. The strongest peak of energy loss can lie far higher."], "structure": {"cell": {"a": 4.207, "c": 40.416}, "sites": [["Ag", "3a", 0, 0, 0], ["Sn", "6c", 0, 0, 0.4207], ["Te", "6c", 0, 0, 0.1286], ["Te", "6c", 0, 0, 0.2929]], "relaxed_in": "r²SCAN+rVV10", "starting_structure": "a calculated one from the Alexandria database"}, "values": {"unscreened_plasma_energy_of_free_electrons_eV": 3.24, "least_unscreened_plasma_energy_over_polarisations_eV": 2.32, "polarisation_of_plasmon_and_onset": "across c", "lowest_plasmon_eV": 6.73, "interband_onset_eV": null, "reflectance_percent": {"450 nm": 44, "550 nm": 38, "633 nm": 42, "650 nm": 43}, "permittivity_at_633_nm": {"ε1": 5.5, "ε2": 13}, "dip_in_reflectance": {"wavelength_nm": 520, "reflectance_percent": 38}, "interband_ε2": {"0.5 eV": 51, "0.75 eV": 27, "1 eV": 16, "1.25 eV": 15, "1.5 eV": 17, "2 eV": 13, "3 eV": 20, "5 eV": 5.1}, "colour_CIELAB": {"L*": 69, "a*": 5, "b*": -5, "C*": 8}, "sunlight_absorbed_by_an_opaque_piece_percent": 53, "daylight_through_a_10_nm_film_percent": 35, "width_of_hyperbolic_range_eV": 0.0, "absorption_of_a_small_sphere_in_water_um2_per_um3": {"400 to 700 nm": 11, "700 to 1350 nm": 7.0}, "mean_interband_ε2_from_800_to_2500_nm": 23}, "ground_state": {"method": "r²SCAN+rVV10", "program": "dft", "energy_above_hull_meV_per_atom": 4, "magnetic_order": "none"}, "notes_on_the_results": {"notes": ["The free electrons' plasma energy is 3.24 eV (3.6 across c and 2.3 along c). The plasmon is given for light polarised across c, where the crystal conducts best. That polarisation's ε₁ first rises through zero at 1.05 eV, but with an ε₂ of 14 that is too damped to count as a plasmon. The lowest zero that is sharp, or has little loss, is the plasmon at 6.73 eV. By axis, the lowest plasmons are: 6.73 eV (a zero at 1.05 eV is too damped) across c and none under 8 eV (a zero at 0.25 eV is too damped) along c.", "Up to 8 eV, the mean ε₂ of the transitions between bands has local peaks of 51 at 0.5 eV, 25 at 3.6 eV and 5.3 at 7.2 eV. For light polarised across c, the ε₂ of the transitions between bands is already over 1 at 0.3 eV, the lowest energy that is looked at, so no onset is given. A clear window, in which it stays under 1 just above the plasmon, is looked for only where the plasmon lies under 5 eV.", "At 633 nm, depending on the polarisation, it reflects 42% across c and 44% along c, a contrast of 2 points.", "Between 0.5 and 5 eV, a small sphere of it in water absorbs with its most prominent peak at 2.08 eV, where its cross-section for each volume is 12 μm² per μm³ and ε is 3.6 + 11i for the polarisation that absorbs most. By 5 eV that cross-section has risen further, to 102. The sphere's plasmon needs ε₁ near −3.5 and a small ε₂.", "From 0.3 eV, the lowest energy that is looked at, to 0.56 eV, ε₁ is negative for one polarisation and positive for another, and that is the widest of several such stretches. But to count as hyperbolic it has to be larger in size than ε₂ in both, and no such range is 0.05 eV wide. Within that stretch it comes nearest at 0.34 eV, where ε is −52 + 50i across c and 40 + 40i along c."]}, "run_times": {"this_property": ["r²SCAN+rVV10 single point with independent-particle optics (7 atoms, 392 k-points, 114 bands, k·p interpolation between the k-points): 84 s on 4 vCPUs (AMD EPYC)."]}}